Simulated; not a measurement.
{"material": "TiN on β-Ga₂O₃(100)", "family": "contacts to zinc oxide and gallium oxide", "design": {"semiconductor": "beta-Ga2O3", "face": "(100)", "contact": "TiN"}, "name": "TiN on β-Ga₂O₃(100)", "semiconductor": "beta-Ga2O3", "semiconductor_face": "(100)", "contact": "TiN", "contact_structure": "rock salt", "contact_space_group": "Fm-3m", "spin": "none, so any magnetic order is left out", "terminating_element": null, "segregated_element": null, "method": "Periodic cells of alternating semiconductor and contact, each with two interfaces and its own orientation of the contact, which takes the strain. The learned potential PET-MAD chose each cell's endings and arrangement. The DFT code then relaxed all but the semiconductor's middle in r²SCAN (PAW, 480 eV). A barrier joins r²SCAN's Fermi level to the bulk's HSE06 band edges through the electrostatic potential in that middle. It and the interface energy are means of the cell's two interfaces. The interface energy is against the bulk semiconductor and the strained contact, whose strain energy is the learned potential's, at the chemical potentials given, which are in the middle of any range that is left free, and against the pure element for any added atoms. That with no reservoir has each cell at the potentials that favour it least, of those that the two crystals allow. A relaxation has settled once its forces are under 0.12 eV/Å and the next step promises under 0.03 eV, or once they are under 0.35 eV/Å and two steps have gained under 0.03 eV.", "check_against_measurements": {"summary": "This method failed its comparison with measurements on such contacts. Against published electron barriers of 28 contacts on ZnO and β-Ga₂O₃, it was 0.57 eV off (root mean square), and 0.28 eV too low on average. The difference between two contacts was 0.75 eV off, which is worse than the 0.25 eV of predicting none, as it makes barriers vary with the metal far more than measured ones do. Compounds and interface energies are unchecked. That comparison came before the search was made to favour stoichiometric faces, and a rerun of most of its cases was still worse than predicting none. The calculated gaps of ZnO and β-Ga₂O₃ are only 2.50 and 4.19 eV, against a measured 3.35 (as quoted in Allen's thesis, University of Canterbury, 2008) and 4.88 (as quoted by Mock et al., Physical Review B 96, 245205, 2017), so hole barriers are probably too low. So these values are this method's, and aren't known to be a real contact's.", "properties": {}}, "notes": ["with one cell, the barrier is that of the arrangement found, and another search could give a different one", "every interface is clean and at 0 K; the search lets the outer 3 to 4 Å of each crystal mix, which for a reactive metal can take up most or all of the contact, as that may be only 11 Å thick", "the search is short and can miss the lowest arrangement, and the barriers have no image lowering or band bending", "the k-mesh is shifted to leave out the zone's centre, so states at a band's very edge aren't sampled; a negative barrier means that the Fermi level lies in the band, and its size is rough", "in choosing the cells, any more or less O than a stoichiometric face has was priced at whichever end of the semiconductor's range of chemical potentials favours it least"], "caution": "Some of these results are doubtful; see the notes after them.", "electron_barrier_eV": 0.02, "hole_barrier_eV": 4.16, "hse06_band_gap_eV": 4.19, "interface_energy_J_per_m2": 0.46, "interface_energy_with_no_reservoir_J_per_m2": 0.46, "values_are": "means over the cells", "cells_without_a_result": 0, "barrier_standard_error_eV": 0.27, "barrier_standard_error_is": "from the 0.27 eV by which such a contact's cells usually scatter", "chemical_potentials_against_the_elements_eV": {"Ga": -2.61, "O": -1.74, "Ti": -1.95, "N": -1.95}, "cells": [{"contact_face": "(100)", "contact_strains_percent": [1.5, -3.0], "area_angstrom2": 35.3, "formula": "Ga32N28O48Ti28", "electron_barrier_eV": 0.02, "hole_barrier_eV": 4.16, "interface_energy_J_per_m2": 0.46, "k_mesh": [6, 4, 1], "largest_force_eV_per_angstrom": 0.092, "relaxation_settled": true, "thickest_mixed_layer_angstrom": 0.0, "contact_atoms": 56, "contact_atoms_over_3.6_angstrom_from_the_semiconductors": 40, "structure_from_the_learned_potential": {"lattice_angstrom": [[0.0, 5.808, 0.0], [-6.077, 0.0, 0.0], [-1.516, -1.473, 38.997]], "species": ["N", "N", "N", "N", "Ti", "Ti", "Ti", "Ti", "Ti", "Ti", "Ti", "Ti", "N", "N", "N", "N", "O", "O", "O", "O", "Ga", "Ga", "Ga", "Ga", "O", "O", "O", "O", "Ga", "Ga", "Ga", "Ga", "O", "O", "O", "O", "O", "O", "O", "O", "Ga", "Ga", "Ga", "Ga", "O", "O", "O", "O", "Ga", "Ga", "Ga", "Ga", "O", "O", "O", "O", "O", "O", "O", "O", "Ga", "Ga", "Ga", "Ga", "O", "O", "O", "O", "Ga", "Ga", "Ga", "Ga", "O", "O", "O", "O", "O", "O", "O", "O", "Ga", "Ga", "Ga", "Ga", "O", "O", "O", "O", "Ga", "Ga", "Ga", "Ga", "O", "O", "O", "O", "N", "N", "N", "N", "Ti", "Ti", "Ti", "Ti", "Ti", "Ti", "Ti", "Ti", "N", "N", "N", "N", "N", "N", "N", "N", "Ti", "Ti", "Ti", "Ti", "N", "N", "N", "N", "Ti", "Ti", "Ti", "Ti", "N", "N", "N", "N", "Ti", "Ti", "Ti", "Ti"], "cartesian_positions_angstrom": [[-4.556, 1.479, -15.241], [-1.518, 1.479, -15.241], [-1.518, 4.377, -15.239], [-4.556, 4.377, -15.239], [-0.002, 0.025, -15.25], [-3.04, 0.025, -15.25], [-0.0, 2.93, -15.238], [-3.038, 2.93, -15.238], [-1.519, 1.443, -13.179], [-4.557, 1.443, -13.179], [-1.517, 4.414, -13.177], [-4.556, 4.414, -13.177], [-6.075, 0.024, -13.099], [-3.036, 0.024, -13.099], [-6.075, 2.929, -13.034], [-3.037, 2.929, -13.034], [-1.519, 1.612, -11.025], [-4.557, 1.612, -11.025], [-1.518, 4.244, -11.011], [-4.557, 4.244, -11.011], [-6.077, 2.925, -10.846], [-3.038, 2.925, -10.846], [-4.556, 0.026, -10.02], [-1.517, 0.026, -10.02], [-3.037, 0.055, -9.022], [-6.075, 0.055, -9.022], [-6.076, 2.9, -8.948], [-3.038, 2.9, -8.948], [-4.557, 2.922, -7.868], [-1.518, 2.922, -7.869], [-3.037, 5.749, -7.04], [-6.076, 5.749, -7.04], [-1.518, 4.542, -7.04], [-4.556, 4.542, -7.04], [-1.517, 1.339, -6.92], [-4.555, 1.338, -6.92], [-3.038, 0.149, -5.084], [0.0, 0.149, -5.084], [-3.038, 2.77, -4.931], [0.0, 2.77, -4.931], [-1.519, 1.561, -4.864], [-4.557, 1.561, -4.864], [-3.038, 4.38, -4.054], [0.0, 4.38, -4.054], [-1.519, 4.423, -3.02], [-4.557, 4.423, -3.02], [-1.519, 1.426, -2.931], [-4.557, 1.426, -2.931], [0.0, 1.469, -1.897], [-3.038, 1.469, -1.897], [-1.519, 4.288, -1.087], [-4.557, 4.288, -1.087], [0.0, 3.079, -1.02], [-3.038, 3.079, -1.02], [0.0, 5.69, -0.913], [-3.038, 5.69, -0.913], [-1.519, 4.504, 0.913], [-4.557, 4.504, 0.913], [-1.519, 1.308, 1.02], [-4.557, 1.308, 1.02], [0.0, 0.099, 1.087], [-3.038, 0.099, 1.087], [-1.519, 2.918, 1.897], [-4.557, 2.918, 1.897], [0.0, 2.961, 2.931], [-3.038, 2.961, 2.931], [0.0, 5.772, 3.02], [-3.038, 5.772, 3.02], [-4.557, 0.006, 4.054], [-1.519, 0.006, 4.054], [0.0, 2.826, 4.864], [-3.038, 2.826, 4.864], [-4.557, 1.616, 4.931], [-1.519, 1.616, 4.931], [-4.557, 4.237, 5.083], [-1.518, 4.237, 5.084], [-3.038, 3.046, 6.92], [-0.0, 3.046, 6.92], [-3.039, 5.65, 7.045], [-0.0, 5.65, 7.045], [-4.558, 4.445, 7.039], [-1.52, 4.445, 7.039], [-3.038, 1.464, 7.871], [0.001, 1.464, 7.871], [-4.557, 1.483, 8.949], [-1.519, 1.483, 8.949], [-4.557, 4.329, 9.02], [-1.519, 4.329, 9.021], [-3.038, 4.359, 10.021], [0.001, 4.359, 10.021], [-4.557, 1.461, 10.848], [-1.519, 1.461, 10.848], [0.0, 0.142, 11.012], [-3.038, 0.142, 11.012], [-3.038, 2.774, 11.026], [0.0, 2.774, 11.026], [-4.555, 1.455, 13.033], [-1.517, 1.455, 13.033], [-4.555, 4.36, 13.101], [-1.517, 4.36, 13.101], [-6.075, 5.779, 13.18], [-3.037, 5.779, 13.18], [-6.074, 2.942, 13.181], [-3.036, 2.942, 13.181], [-1.519, 1.455, 15.241], [-4.557, 1.455, 15.241], [-1.52, 4.359, 15.252], [-4.558, 4.359, 15.252], [-6.075, 5.813, 15.241], [-3.037, 5.813, 15.241], [-6.075, 2.903, 15.243], [-3.036, 2.903, 15.243], [-4.555, 4.358, 17.391], [-1.517, 4.358, 17.391], [-4.555, 1.454, 17.378], [-1.517, 1.454, 17.378], [-3.038, 5.811, 17.344], [0.001, 5.811, 17.344], [-3.038, 2.908, 17.345], [0.001, 2.908, 17.345], [-3.034, 2.906, 19.499], [-6.073, 2.906, 19.499], [-3.034, 5.811, 19.499], [-6.073, 5.811, 19.499], [-1.517, 4.36, 19.501], [-4.555, 4.36, 19.501], [-1.517, 1.456, 19.501], [-4.555, 1.456, 19.501], [-1.515, 1.455, 21.62], [-4.553, 1.455, 21.62], [-1.515, 4.359, 21.607], [-4.553, 4.359, 21.607], [0.002, 2.909, 21.657], [-3.036, 2.909, 21.657], [0.002, 5.812, 21.657], [-3.036, 5.812, 21.657]]}, "structure_relaxed_in_r2scan": {"lattice_angstrom": [[0.0, 5.808, 0.0], [-6.077, 0.0, 0.0], [-1.52, -1.475, 38.837]], "species": ["N", "N", "N", "N", "Ti", "Ti", "Ti", "Ti", "Ti", "Ti", "Ti", "Ti", "N", "N", "N", "N", "O", "O", "O", "O", "Ga", "Ga", "Ga", "Ga", "O", "O", "O", "O", "Ga", "Ga", "Ga", "Ga", "O", "O", "O", "O", "O", "O", "O", "O", "Ga", "Ga", "Ga", "Ga", "O", "O", "O", "O", "Ga", "Ga", "Ga", "Ga", "O", "O", "O", "O", "O", "O", "O", "O", "Ga", "Ga", "Ga", "Ga", "O", "O", "O", "O", "Ga", "Ga", "Ga", "Ga", "O", "O", "O", "O", "O", "O", "O", "O", "Ga", "Ga", "Ga", "Ga", "O", "O", "O", "O", "Ga", "Ga", "Ga", "Ga", "O", "O", "O", "O", "N", "N", "N", "N", "Ti", "Ti", "Ti", "Ti", "Ti", "Ti", "Ti", "Ti", "N", "N", "N", "N", "N", "N", "N", "N", "Ti", "Ti", "Ti", "Ti", "N", "N", "N", "N", "Ti", "Ti", "Ti", "Ti", "N", "N", "N", "N", "Ti", "Ti", "Ti", "Ti"], "cartesian_positions_angstrom": [[-4.556, 1.483, -15.182], [-1.517, 1.483, -15.182], [-1.518, 4.377, -15.18], [-4.556, 4.377, -15.18], [0.002, 0.026, -15.193], [-3.037, 0.026, -15.193], [0.002, 2.93, -15.174], [-3.036, 2.93, -15.174], [-1.518, 1.417, -13.15], [-4.556, 1.417, -13.15], [-1.517, 4.444, -13.149], [-4.556, 4.444, -13.149], [-6.075, 0.026, -13.058], [-3.037, 0.026, -13.058], [-6.075, 2.931, -12.968], [-3.037, 2.931, -12.968], [-1.518, 1.612, -10.956], [-4.556, 1.612, -10.956], [-1.518, 4.246, -10.944], [-4.556, 4.246, -10.944], [-6.075, 2.927, -10.886], [-3.037, 2.927, -10.886], [-4.556, 0.028, -10.0], [-1.518, 0.028, -10.0], [-3.037, 0.051, -8.971], [-6.075, 0.051, -8.971], [-6.075, 2.905, -8.921], [-3.037, 2.905, -8.921], [-4.556, 2.926, -7.882], [-1.518, 2.926, -7.882], [-3.037, 5.74, -7.039], [-6.076, 5.74, -7.039], [-1.518, 4.528, -6.974], [-4.556, 4.529, -6.975], [-1.518, 1.344, -6.876], [-4.557, 1.343, -6.876], [-3.038, 0.159, -5.039], [0.0, 0.159, -5.039], [-3.038, 2.77, -4.931], [0.0, 2.77, -4.931], [-1.519, 1.561, -4.864], [-4.557, 1.561, -4.864], [-3.038, 4.38, -4.054], [0.0, 4.38, -4.054], [-1.519, 4.423, -3.02], [-4.557, 4.423, -3.02], [-1.519, 1.426, -2.931], [-4.557, 1.426, -2.931], [0.0, 1.469, -1.897], [-3.038, 1.469, -1.897], [-1.519, 4.288, -1.087], [-4.557, 4.288, -1.087], [0.0, 3.079, -1.02], [-3.038, 3.079, -1.02], [0.0, 5.69, -0.913], [-3.038, 5.69, -0.913], [-1.519, 4.504, 0.913], [-4.557, 4.504, 0.913], [-1.519, 1.308, 1.02], [-4.557, 1.308, 1.02], [0.0, 0.099, 1.087], [-3.038, 0.099, 1.087], [-1.519, 2.918, 1.897], [-4.557, 2.918, 1.897], [0.0, 2.961, 2.931], [-3.038, 2.961, 2.931], [0.0, 5.772, 3.02], [-3.038, 5.772, 3.02], [-4.557, 0.006, 4.054], [-1.519, 0.006, 4.054], [0.0, 2.826, 4.864], [-3.038, 2.826, 4.864], [-4.557, 1.616, 4.931], [-1.519, 1.616, 4.931], [-4.557, 4.228, 5.044], [-1.519, 4.228, 5.043], [-3.037, 3.039, 6.883], [0.002, 3.039, 6.883], [-3.036, 5.662, 6.986], [0.002, 5.662, 6.987], [-4.556, 4.45, 7.049], [-1.518, 4.45, 7.049], [-3.036, 1.458, 7.895], [0.002, 1.458, 7.895], [-4.555, 1.48, 8.937], [-1.517, 1.48, 8.937], [-4.557, 4.332, 8.985], [-1.518, 4.333, 8.985], [-3.038, 4.356, 10.016], [0.001, 4.356, 10.016], [-4.557, 1.459, 10.906], [-1.518, 1.459, 10.906], [0.001, 0.138, 10.965], [-3.038, 0.138, 10.965], [-3.038, 2.775, 10.978], [0.001, 2.774, 10.978], [-4.557, 1.455, 12.993], [-1.518, 1.455, 12.993], [-4.556, 4.36, 13.087], [-1.518, 4.36, 13.087], [-6.076, 5.751, 13.176], [-3.038, 5.751, 13.176], [-6.076, 2.969, 13.177], [-3.037, 2.969, 13.177], [-1.518, 1.456, 15.203], [-4.556, 1.456, 15.203], [-1.518, 4.36, 15.222], [-4.557, 4.36, 15.222], [-6.076, 5.817, 15.209], [-3.037, 5.817, 15.209], [-6.076, 2.903, 15.21], [-3.037, 2.903, 15.21], [-4.557, 4.36, 17.336], [-1.518, 4.36, 17.336], [-4.557, 1.456, 17.312], [-1.518, 1.456, 17.312], [-3.038, 5.813, 17.307], [0.0, 5.813, 17.307], [-3.038, 2.906, 17.307], [0.001, 2.906, 17.307], [-3.037, 2.908, 19.435], [-6.075, 2.908, 19.435], [-3.037, 5.811, 19.434], [-6.076, 5.811, 19.434], [-1.518, 4.36, 19.435], [-4.556, 4.36, 19.435], [-1.518, 1.456, 19.435], [-4.556, 1.456, 19.435], [-1.518, 1.456, 21.556], [-4.557, 1.456, 21.556], [-1.518, 4.36, 21.532], [-4.556, 4.36, 21.532], [0.001, 2.907, 21.562], [-3.037, 2.907, 21.562], [0.001, 5.813, 21.562], [-3.038, 5.813, 21.562]]}}], "notes_on_the_results": {"notes": ["at electron barriers under 0.31 eV the Fermi level is inside r²SCAN's own conduction band, whose electrons may hold the barrier up", "the valence edge is the highest level on the k-mesh, without spin–orbit coupling, so the gap and the hole barrier may be a little over this method's converged values"]}, "run_times": ["structure search with the learned potential PET-MAD (136 atoms): 701 s on 16 vCPUs (AMD EPYC).", "r²SCAN relaxation (136 atoms): 87 s on 16 vCPUs (AMD EPYC).", "r²SCAN single point (136 atoms): 588 s on 16 vCPUs (AMD EPYC)."]}